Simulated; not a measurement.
{"formula": "MgMn4Si8O22", "space_group": "P-1", "property": "magnetic ground state among collinear orders", "method": {"name": "r²SCAN+U (U = 1.7 eV on Mn)", "program": "dft", "known_error": "On oxides and halides with a U in our tests, it told rightly whether a magnet has a net moment or is an antiferromagnet in 158 of 184, missed measured ordered moments by 0.3 μB on average, and gave an order to 10 of 11 that really have none. Its competing phases and elements may have used any of our builds. Put on one zero, their energies agreed within 0.13 meV per atom in nine of ten, but about one magnetic run in fifty ended in another state."}, "notes": ["The moments are spins alone, and a site's is that within a sphere whose radius is about 0.4 of its atom's shortest bond.", "A label such as Mn1 counts that element's sites, in the structure's order.", "In our tests on oxides, the gap in r²SCAN with a U missed measured ones by 0.5 eV on average, and was about as often too wide as too narrow."], "caution": "Some of these results are doubtful; see the notes after them.", "structure": {"cell": {"a": 7.275, "b": 7.315, "c": 9.246, "alpha": 90.67, "beta": 108.51, "gamma": 115.88}, "sites": [["Mg", "1a", 0, 0, 0], ["Mn", "2i", 0.2671, 0.8088, 0.2182], ["Mn", "2i", 0.3548, 0.1396, 0.8907], ["Si", "2i", 0.0758, 0.2906, 0.2961], ["Si", "2i", 0.1883, 0.4958, 0.8917], ["Si", "2i", 0.2402, 0.8783, 0.5562], ["Si", "2i", 0.4887, 0.3229, 0.2547], ["O", "2i", 0.0142, 0.2394, 0.4486], ["O", "2i", 0.0095, 0.471, 0.2325], ["O", "2i", 0.0613, 0.2769, 0.934], ["O", "2i", 0.0711, 0.9188, 0.8309], ["O", "2i", 0.2503, 0.94, 0.3955], ["O", "2i", 0.3311, 0.3809, 0.3152], ["O", "2i", 0.3329, 0.6922, 0.034], ["O", "2i", 0.3442, 0.1279, 0.1083], ["O", "2i", 0.3402, 0.7156, 0.6068], ["O", "2i", 0.3607, 0.4826, 0.8155], ["O", "2i", 0.3877, 0.0766, 0.7031]], "relaxed_in": "r²SCAN+U (U = 1.7 eV on Mn)", "starting_structure": "a calculated one from the Materials Project"}, "values": {"magnetic_order": "antiferromagnetic", "kind_of_order_is_decided_in_this_method": true, "net_moment_μB_per_formula_unit": 0.0, "site_moments_μB": {"Mn1": [3.96, -3.96], "Mn2": [3.42, -3.42]}, "list_of_orders": [{"order": "the ground state's order (spins opposed in none of the Mn1–Mn2 pairs at 3.10 Å, none of the Mn2–Mn2 pairs at 3.72 Å, all of the Mn1–Mn2 pairs at 4.50 Å, none of the Mn2–Mn2 pairs at 4.86 Å and none of the Mn1–Mn1 pairs at 5.16 Å)", "energy_meV_per_magnetic_atom": -2.3}, {"order": "spins opposed in none of the Mn1–Mn2 pairs at 3.10 Å, none of the Mn2–Mn2 pairs at 3.72 Å, all of the Mn1–Mn2 pairs at 4.50 Å, all of the Mn2–Mn2 pairs at 4.86 Å and none of the Mn1–Mn1 pairs at 5.16 Å", "energy_meV_per_magnetic_atom": -1.9}, {"order": "spins opposed in none of the Mn1–Mn2 pairs at 3.10 Å, none of the Mn2–Mn2 pairs at 3.72 Å, none of the Mn1–Mn2 pairs at 4.50 Å, all of the Mn2–Mn2 pairs at 4.86 Å and none of the Mn1–Mn1 pairs at 5.16 Å", "energy_meV_per_magnetic_atom": -0.6}, {"order": "parallel spins", "energy_meV_per_magnetic_atom": 0}, {"order": "spins opposed in all of the Mn1–Mn2 pairs at 3.10 Å, all of the Mn2–Mn2 pairs at 3.72 Å, all of the Mn1–Mn2 pairs at 4.50 Å, all of the Mn2–Mn2 pairs at 4.86 Å and all of the Mn1–Mn1 pairs at 5.16 Å", "energy_meV_per_magnetic_atom": 31}]}, "ground_state": {"method": "r²SCAN+U", "program": "dft", "energy_above_hull_meV_per_atom": 78}, "notes_on_the_results": {"notes": ["By their coarse meshes of k-points, the list's energies can be several meV off.", "Spins are parallel out to 3.93 Å, and opposed in all of the Mn1–Mn2 pairs at 4.50 Å and in none of the Mn2–Mn2 pairs at 4.86 Å. The spins form (100) layers 2.3 to 3.8 Å apart, two up and two down.", "This is the lowest state found from 34 collinear starts. The list's distances and energies, per Mn, are from rougher runs with fewer k-points, on the structure relaxed from parallel spins. With the full k-points, and relaxed only where that promised a gain, this state lies 2.2 meV per Mn below parallel spins. Relaxing this order promised next to no gain, so its structure is the one to which the parallel start relaxed. The list leaves out further states, from +1.0 up.", "The electrons with a U may settle in several states, and this is the lowest that a search found in this cell."]}}